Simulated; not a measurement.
{"formula": "Cs2Sb3O(PO4)3", "space_group": "P-1", "property": "phonon spectrum", "method": {"name": "harmonic phonons by finite displacements in r²SCAN", "program": "The DFT code for the forces and phonopy 4.13 for the interpolation, with our own scripts for the force constants and sums", "known_error": "In our tests of r²SCAN on insulators without moments, the highest optical frequency at Γ, without any longitudinal shift, was typically 1.3% from the measured one (91 crystals) and the entropy at 298 K 1.2% (62), with nine in ten within about 6 and 4%, but one soft polar mode was 30% too low."}, "notes": ["The force constants are from frozen waves at 8 distinct wavevectors, on a superlattice that is at least 14 Å across.", "The LO–TO splitting is from Born charges and ε∞ found by perturbation theory with r²SCAN.", "The optical frequencies at Γ are without the shift of the longitudinal modes.", "The sums over the modes are given whether or not the crystal survives to each temperature, and leave out anharmonicity and thermal expansion.", "An instability between the calculated wavevectors could be missed, as could a weak one to a uniform strain.", "The Debye temperature is that of a Debye spectrum with the same mean frequency, and can lie far from the usual one, which rests on the sound waves.", "The dispersion's lines are in the reciprocal axes of the conventional cell, and run from Γ up to the wave that doubles the primitive cell. A point with * is interpolated, which is least sure for the lowest branches, and can make a real mode imaginary. At ζ = 0 the longitudinal modes have their shift for that direction. Only the lowest and the highest modes are listed, and … stands for the rest.", "Wavevectors q are in the reciprocal axes of the conventional cell.", "The values leave out spin–orbit coupling.", "The remaining notes are on the crystal's structure and ground state.", "The gap in r²SCAN is typically 20 to 30% too narrow, by our tests."], "caution": "Some of these results are doubtful; see the notes after them.", "structure": {"cell": {"a": 7.362, "b": 9.693, "c": 11.698, "alpha": 98.72, "beta": 105.05, "gamma": 109.04}, "sites": [["Cs", "2i", 0.0213, 0.1328, 0.2084], ["Cs", "2i", 0.3687, 0.6242, 0.5828], ["Sb", "2i", 0.0715, 0.4047, 0.8105], ["Sb", "2i", 0.3723, 0.1243, 0.6326], ["Sb", "2i", 0.4902, 0.7339, 0.9571], ["P", "2i", 0.0232, 0.2163, 0.5406], ["P", "2i", 0.3317, 0.5321, 0.1659], ["P", "2i", 0.3928, 0.9531, 0.1454], ["O", "2i", 0.0107, 0.3534, 0.6237], ["O", "2i", 0.0937, 0.1192, 0.6267], ["O", "2i", 0.1693, 0.535, 0.23], ["O", "2i", 0.1821, 0.2711, 0.4804], ["O", "2i", 0.193, 0.8765, 0.5479], ["O", "2i", 0.2457, 0.8886, 0.2095], ["O", "2i", 0.2469, 0.6104, 0.8159], ["O", "2i", 0.2675, 0.5621, 0.0398], ["O", "2i", 0.3329, 0.8695, 0.0092], ["O", "2i", 0.3493, 0.3797, 0.1606], ["O", "2i", 0.3947, 0.0532, 0.7867], ["O", "2i", 0.4295, 0.1218, 0.1533], ["O", "2i", 0.4612, 0.3428, 0.7514]], "relaxed_in": "r²SCAN", "starting_structure": "a measured one from the Crystallography Open Database"}, "values": {"has_imaginary_modes": null, "highest_frequency_cm-1": 1179, "optical_frequencies_at_gamma_cm-1": [37, 38, 38, 45, 46, 51, 52, 52, 56, 58, 61, 64, 69, 72, 72, 75, 79, 79, 81, 83, 85, 86, 100, 102, 104, 107, 112, 112, 116, 118, 124, 131, 136, 138, 148, 154, 159, 160, 162, 163, 167, 173, 179, 181, 182, 198, 199, 203, 210, 219, 224, 227, 235, 268, 273, 282, 284, 291, 295, 302, 302, 315, 317, 335, 338, 383, 385, 396, 399, 410, 417, 428, 436, 446, 448, 460, 468, 493, 499, 527, 527, 531, 540, 562, 565, 569, 569, 574, 578, 595, 597, 607, 612, 620, 624, 634, 636, 684, 684, 884, 888, 907, 907, 921, 921, 950, 956, 959, 961, 969, 969, 976, 990, 1003, 1005, 1046, 1062, 1077, 1110, 1119, 1129, 1151, 1159], "highest_longitudinal_frequency_at_gamma_cm-1": 1179, "frequencies_at_zone_boundary_cm-1": {"q = (1/2, 0, 1/2)": [16, 34, 35, 36, 38, 38, 46, 50, 52, 56, 58, 59, 61, 62, 65, 67, 68, 68, 71, 73, 75, 82, 84, 89, 95, 95, 102, 102, 113, 113, 116, 117, 123, 126, 130, 134, 146, 146, 155, 156, 156, 162, 167, 170, 172, 174, 187, 188, 193, 201, 201, 211, 212, 219, 227, 234, 270, 270, 284, 294, 296, 299, 311, 314, 316, 322, 336, 340, 387, 388, 394, 402, 404, 420, 425, 434, 445, 446, 461, 465, 498, 500, 524, 529, 531, 540, 562, 567, 569, 572, 575, 576, 597, 600, 606, 607, 620, 625, 634, 643, 691, 697, 886, 888, 907, 916, 922, 940, 950, 956, 963, 967, 967, 970, 986, 993, 998, 1001, 1046, 1062, 1078, 1116, 1116, 1141, 1157, 1174], "q = (0, 0, 1/2)": [20, 23, 28, 32, 40, 42, 44, 44, 49, 51, 54, 54, 59, 62, 64, 68, 68, 72, 72, 78, 79, 82, 85, 85, 96, 99, 101, 101, 109, 109, 112, 114, 124, 128, 130, 139, 139, 146, 152, 154, 159, 161, 166, 174, 176, 181, 186, 193, 193, 196, 208, 221, 226, 227, 234, 238, 269, 275, 279, 290, 290, 300, 301, 310, 317, 324, 332, 340, 380, 385, 398, 402, 409, 417, 433, 434, 447, 452, 462, 467, 496, 501, 525, 528, 533, 540, 562, 565, 568, 571, 578, 578, 596, 597, 610, 612, 619, 626, 636, 639, 685, 689, 887, 892, 906, 909, 921, 925, 950, 957, 958, 961, 969, 978, 982, 991, 1020, 1034, 1055, 1056, 1080, 1112, 1121, 1129, 1159, 1159], "q = (1/2, 1/2, 0)": [29, 32, 34, 38, 41, 42, 45, 50, 52, 53, 54, 56, 58, 63, 65, 67, 70, 71, 75, 78, 78, 83, 83, 87, 93, 104, 107, 108, 110, 112, 116, 118, 120, 122, 126, 137, 140, 141, 151, 157, 159, 165, 166, 171, 173, 176, 183, 191, 191, 201, 203, 209, 211, 214, 227, 230, 268, 271, 286, 286, 291, 301, 309, 319, 320, 325, 333, 343, 385, 392, 393, 403, 408, 422, 427, 431, 444, 446, 458, 465, 497, 498, 523, 530, 533, 540, 563, 569, 569, 572, 575, 577, 599, 599, 609, 610, 622, 623, 634, 640, 683, 691, 885, 890, 906, 919, 922, 938, 951, 956, 962, 967, 967, 977, 981, 996, 996, 1016, 1057, 1057, 1081, 1107, 1124, 1139, 1151, 1163], "q = (0, 1/2, 0)": [30, 32, 34, 39, 40, 41, 45, 46, 50, 52, 54, 55, 59, 60, 65, 66, 67, 68, 72, 73, 76, 84, 84, 88, 92, 99, 103, 104, 108, 111, 115, 124, 125, 128, 134, 139, 143, 147, 152, 155, 163, 164, 168, 169, 171, 172, 191, 191, 192, 197, 207, 216, 221, 223, 236, 241, 271, 274, 282, 282, 292, 294, 305, 311, 313, 324, 335, 338, 380, 387, 395, 404, 412, 417, 433, 435, 448, 448, 461, 468, 494, 501, 527, 531, 533, 542, 564, 565, 568, 570, 575, 577, 594, 600, 608, 613, 620, 626, 630, 639, 681, 706, 887, 887, 908, 909, 920, 923, 950, 955, 956, 961, 970, 976, 982, 988, 1022, 1037, 1044, 1064, 1084, 1111, 1121, 1132, 1153, 1168], "q = (1/2, 1/2, 1/2)": [30, 32, 32, 37, 41, 44, 44, 48, 49, 51, 53, 58, 59, 60, 65, 67, 70, 73, 74, 75, 79, 82, 86, 89, 96, 98, 104, 106, 109, 114, 116, 120, 120, 124, 130, 132, 141, 141, 154, 155, 162, 162, 168, 173, 176, 176, 186, 188, 188, 193, 198, 212, 217, 223, 224, 237, 270, 270, 285, 287, 292, 300, 309, 313, 324, 330, 333, 338, 385, 391, 393, 406, 407, 416, 428, 432, 445, 448, 460, 465, 496, 499, 524, 526, 534, 540, 563, 568, 569, 573, 576, 576, 595, 602, 608, 610, 620, 626, 630, 643, 684, 692, 886, 886, 906, 918, 922, 939, 952, 956, 961, 967, 967, 972, 978, 989, 1008, 1028, 1046, 1062, 1081, 1108, 1123, 1133, 1155, 1163], "q = (0, 1/2, 1/2)": [30, 31, 32, 39, 42, 43, 44, 48, 51, 52, 53, 56, 59, 61, 64, 65, 67, 68, 70, 73, 78, 82, 86, 87, 99, 102, 105, 106, 107, 111, 113, 118, 122, 131, 136, 138, 143, 148, 151, 153, 162, 165, 167, 169, 171, 173, 186, 189, 198, 204, 205, 208, 222, 222, 229, 230, 269, 278, 280, 287, 287, 293, 301, 304, 324, 327, 327, 341, 385, 385, 397, 400, 413, 414, 428, 439, 447, 447, 460, 466, 494, 502, 528, 529, 532, 542, 563, 565, 568, 572, 578, 578, 596, 601, 607, 612, 622, 623, 632, 639, 684, 699, 884, 896, 907, 908, 921, 922, 951, 956, 959, 961, 969, 972, 978, 997, 1006, 1021, 1060, 1064, 1085, 1106, 1120, 1131, 1155, 1170], "q = (1/2, 0, 0)": [32, 33, 33, 37, 45, 45, 48, 51, 52, 52, 56, 57, 60, 64, 65, 66, 67, 71, 71, 72, 73, 78, 87, 90, 90, 96, 102, 105, 106, 110, 115, 119, 121, 124, 130, 138, 143, 147, 153, 154, 154, 165, 171, 171, 177, 181, 184, 186, 191, 194, 200, 210, 218, 228, 231, 234, 268, 274, 280, 290, 294, 301, 309, 310, 319, 329, 331, 342, 384, 386, 396, 402, 405, 418, 427, 436, 444, 446, 461, 465, 498, 500, 526, 527, 532, 540, 562, 567, 569, 573, 576, 576, 597, 599, 607, 607, 618, 626, 632, 644, 690, 699, 887, 890, 906, 914, 921, 935, 951, 957, 961, 966, 970, 971, 977, 992, 1008, 1029, 1034, 1051, 1079, 1113, 1121, 1147, 1151, 1173]}, "dispersion_cm-1": {"(ζ, 0, 0)": {"ζ = 0": [0, 0, 0, 37, 38, 39, 45, 46, 51, 52, 54, 56, 58, 61, 64, 69, 72, "…", 1110, 1119, 1139, 1159, 1164], "ζ = 1/4*": [17, 25, 29, 37, 41, 43, 46, 49, 50, 53, 54, 56, 58, 63, 65, "…", 1113, 1119, 1141, 1157, 1168], "ζ = 1/2": [32, 33, 33, 37, 45, 45, 48, 51, 52, 52, 56, 57, 60, 63, 65, "…", 1113, 1121, 1147, 1151, 1173]}, "(0, ζ, 0)": {"ζ = 0": [0, 0, 0, 37, 38, 39, 46, 46, 51, 52, 52, 56, 58, 62, 64, 70, 72, "…", 1116, 1119, 1132, 1157, 1159], "ζ = 1/4*": [19, 21, 28, 38, 41, 43, 46, 49, 50, 51, 52, 55, 60, 61, 63, "…", 1114, 1120, 1132, 1154, 1165], "ζ = 1/2": [30, 32, 34, 39, 41, 41, 45, 46, 50, 52, 54, 55, 59, 60, 65, "…", 1111, 1121, 1132, 1153, 1168]}, "(0, 0, ζ)": {"ζ = 0": [0, 0, 0, 37, 38, 39, 45, 46, 51, 52, 52, 56, 58, 61, 64, 71, 72, "…", 1113, 1119, 1129, 1159, 1159], "ζ = 1/4*": [11, 16, 24, 35, 38, 41, 43, 45, 49, 52, 52, 55, 59, 60, 64, "…", 1113, 1120, 1129, 1159, 1159], "ζ = 1/2": [20, 23, 27, 32, 40, 42, 44, 44, 49, 51, 54, 54, 59, 62, 64, "…", 1112, 1121, 1129, 1159, 1159]}}, "density_of_states": {"bin_width_cm-1": 100, "percent_of_modes": [20, 19, 9, 7, 8, 10, 6, 0, 2, 10, 4, 4]}, "mean_frequency_cm-1": 414, "mean_frequency_by_element_cm-1": {"Cs": 59, "Sb": 152, "P": 627, "O": 479}, "debye_temperature_of_the_mean_frequency_K": 794, "widest_gap_cm-1": 169, "branch_groups": [{"branches": 56, "range_cm-1": [0, 257], "kinetic_energy_percent": {"O": 43, "Sb": 27, "Cs": 21}}, {"branches": 12, "range_cm-1": [268, 343], "kinetic_energy_percent": {"O": 77, "Sb": 13}}, {"branches": 12, "range_cm-1": [379, 468], "kinetic_energy_percent": {"O": 91}}, {"branches": 2, "range_cm-1": [493, 503], "kinetic_energy_percent": {"O": 83, "Sb": 14}}, {"branches": 4, "range_cm-1": [523, 542], "kinetic_energy_percent": {"O": 73, "P": 26}}, {"branches": 6, "range_cm-1": [562, 584], "kinetic_energy_percent": {"O": 76, "P": 22}}, {"branches": 8, "range_cm-1": [594, 645], "kinetic_energy_percent": {"O": 79, "P": 18}}, {"branches": 2, "range_cm-1": [681, 714], "kinetic_energy_percent": {"O": 92}}, {"branches": 19, "range_cm-1": [883, 1086], "kinetic_energy_percent": {"O": 72, "P": 28}}, {"branches": 5, "range_cm-1": [1106, 1179], "kinetic_energy_percent": {"O": 57, "P": 43}}], "zero_point_energy_meV_per_atom": 76.9, "vibrational_free_energy_meV_per_atom": {"50 K": 76, "100 K": 73, "200 K": 59, "298 K": 38, "600 K": -59, "1000 K": -242}, "vibrational_entropy_J_per_K_mol_atoms": {"50 K": 3.8, "100 K": 8.9, "200 K": 17.2, "298 K": 23.6, "600 K": 37.7, "1000 K": 49.5}, "isochoric_heat_capacity_J_per_K_mol_atoms": {"50 K": 5.5, "100 K": 9.5, "200 K": 14.5, "298 K": 17.7, "600 K": 22.2, "1000 K": 23.8}, "isochoric_specific_heat_at_298_K_J_per_g_K": 0.398, "mean_on_site_force_constant_N_per_m": {"Cs": 33, "Sb": 285, "P": 975, "O": 312}, "rms_displacement_along_one_axis_at_298_K_Å": null, "rms_displacement_along_one_axis_at_0_K_Å": null, "rms_displacement_by_axis_at_298_K_Å": null}, "ground_state": {"method": "r²SCAN", "program": "dft", "energy_above_hull_meV_per_atom": 0, "magnetic_order": "none"}, "notes_on_the_results": {"notes": ["The zone's boundary is listed only where a wave doubles the cell. The softest mode there has 38% of its kinetic energy on Sb, 27% on O, 23% on Cs and 12% on P.", "A mode at Γ or on the zone's boundary is too soft, beside the calculation's noise, to be sure of its frequency or that it's real, so the displacements are unsettled and may be far off, and the sums at 50 to 200 K are less sure than the rest."]}, "run_times": {"this_property": ["r²SCAN single point, 568 runs: from 15 s (42 atoms, 32 k-points) to 2.9 min (84 atoms, 16 k-points) on 16 vCPUs, summing to 6.6 h.", "r²SCAN DFPT permittivity and Born charges with their ground state (42 atoms, 18 k-points, further k-points of its own for the field's response): 1.8 min on 16 vCPUs (Intel Xeon).", "phonopy, phonon spectrum and thermal properties from given force constants (42 atoms): 21 s on 4 vCPUs (AMD EPYC).", "phonopy, phonon density of states from given force constants (42 atoms): 7 s on 4 vCPUs (AMD EPYC).", "phonopy, phonon dispersion from given force constants (42 atoms): 2 s on 4 vCPUs (AMD EPYC).", "Together these used 106 vCPU-hours."]}}